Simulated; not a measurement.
{"formula": "Ni3Cu", "space_group": "P-6m2", "property": "surface energy and work function", "of": {"face": "(1 0 -1 1)", "terminations": ["half a plane of Ni, with Ni at 0.87 Å and Ni at 1.05 Å beneath it as cut", "half a plane of Ni, with Cu at 0.85 Å beneath it as cut"]}, "method": {"name": "r²SCAN on a slab", "program": "dft", "known_error": "In our r²SCAN tests on four faces of Fe and Ni, work functions were 0.25 to 1.0 eV too low, and Fe's mean surface energy matched measurement; other magnets' are untested."}, "notes": ["The slab was started in the crystal's magnetic order, and no other was tried at the face.", "The surface stress is rough: in our test on one face of a metal, it went from 0.8 to 1.9 N/m with the mesh and the thickness.", "The moments are sizes, for each element's outermost atoms, however deep those lie. Each is within a sphere whose radius is about 0.4 of its atom's shortest bond, so a change in that bond at the face changes the value by that alone.", "The cut leaves half of one plane on each side, and a face that ends in a whole plane can have very different values.", "The cut breaks 40.9 Ni–Ni (2.46 to 2.47 Å), 12.0 Ni–Cu (2.52 Å) and 9.6 Cu–Cu (2.47 Å) bonds per nm², for the two new faces together.", "The slab's two sides differ, so its energy and stress are their means, and any pair of numbers is in the order of the terminations.", "The slab is bare and stoichiometric. A learned potential (PET-OMat) chose its cut and starting positions, from which r²SCAN relaxed it, with its middle held. A reconstruction may have been missed, and no other thickness was tried.", "The remaining notes are on the crystal's structure and ground state.", "r²SCAN can give a metal moments that are too large, or that the real one lacks, and can choose the wrong order."], "caution": "The crystal's structure or ground state is in some doubt; see the notes after the results.", "structure": {"cell": {"a": 2.47, "c": 8.147}, "sites": [["Ni", "1a", 0, 0, 0], ["Ni", "2h", "1/3", "2/3", 0.2455], ["Cu", "1f", "2/3", "1/3", 0.5]], "relaxed_in": "r²SCAN", "starting_structure": "a calculated one from the Alexandria database", "slab": {"atoms": 40, "thickness_A": 10.3, "surface_cell": {"a": 2.47, "b": 16.85, "gamma": 90.0}}}, "values": {"mean_surface_energy_J_per_m2": 2.16, "work_function_eV": [4.67, 4.71], "mean_tensile_surface_stress_averaged_over_directions_N_per_m": 1.8, "outer_atoms_move_out_from_slab_middle_A": [{"Ni": -0.13}, {"Ni": -0.14}], "moment_within_spheres_of_topmost_atoms_μB": [{"Ni": 0.9}, {"Ni": 0.88}], "their_moment_within_spheres_in_the_crystal_μB": [{"Ni": 0.71}, {"Ni": 0.71}]}, "ground_state": {"method": "r²SCAN", "program": "dft", "energy_above_hull_meV_per_atom": 37, "magnetic_order": "ferromagnetic", "kind_of_order_is_decided_in_this_method": false}, "notes_on_the_results": {"notes": ["Another cut of this face gives 2.15 J/m², as the mean of its two sides.", "The remaining notes are on the crystal's structure and ground state.", "Another structure of this formula, one from Alexandria in space group R-3m, lies 11 meV per atom below the crystal.", "The magnetic order is undecided, since the lowest states are too close to rank with confidence."]}, "run_times": {"this_property": ["The learned potential PET-OMat, first guess at the structure, which DFT may not use (4 atoms): 10 s on 4 vCPUs (AMD EPYC).", "The learned potential PET-OMat, screening and relaxations of candidate slabs, 3 runs (at most 96 atoms): from 29 s (1 face) to 1.8 min (14 faces) on 16 vCPUs (AMD EPYC), summing to 2.8 min.", "r²SCAN relaxation in a fixed cell, 4 runs (spin-polarised, cell with vacuum, 4 steps): from 17 s (8 atoms, 225 k-points) to 4.1 min (40 atoms, 45 k-points) on 16 vCPUs (AMD EPYC), summing to 8.2 min.", "r²SCAN single point, 4 runs (spin-polarised): from 39 s (4 atoms, 3,872 k-points) to 5.3 min (4 atoms, 4,928 k-points) on 4 vCPUs (AMD EPYC), summing to 9.8 min.", "r²SCAN single point, 4 runs (spin-polarised): from 1.9 min (20 atoms, 154 k-points, cell with vacuum) to 7.8 min (40 atoms, 88 k-points, cell with vacuum) on 16 vCPUs (AMD EPYC), summing to 17 min.", "Together these used 8.1 vCPU-hours.", "These runs were for 4 cuts of its faces together."]}}